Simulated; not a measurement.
{"formula": "ZrPtSi", "space_group": "Pnma", "property": "surface energy and work function", "of": {"face": "(0 0 1)", "termination": "Zr, with Si at 0.43 Å beneath it as cut"}, "method": {"name": "r²SCAN on a slab", "program": "dft", "known_error": "In our r²SCAN tests, work functions were 0.2 eV too low on average and up to 0.7 (37 faces of 16 crystals), and five elements' mean surface energies within 21% of measurement; compounds' are untested."}, "notes": ["The surface stress is rough: in our test on one face of a metal, it went from 0.8 to 1.9 N/m with the mesh and the thickness.", "The cut breaks 23.1 Zr–Pt (2.98 to 3.03 Å), 15.4 Zr–Si (2.85 Å), 7.7 Pt–Si (2.50 Å) and 7.7 Zr–Zr (3.49 Å) bonds per nm², for the two new faces together.", "The slab is bare and stoichiometric. A learned potential (PET-OMat) chose its cut and starting positions, from which r²SCAN relaxed it. A reconstruction may have been missed, and no other thickness was tried.", "The values leave out spin–orbit coupling."], "values": {"surface_energy_J_per_m2": 2.48, "work_function_eV": 3.87, "tensile_surface_stress_averaged_over_directions_N_per_m": 3.6, "outer_atoms_move_out_from_slab_middle_A": {"Zr": -0.12}}, "structure": {"cell": {"a": 6.629, "b": 3.912, "c": 7.567}, "sites": [["Zr", "4c", 0.024, 0.25, 0.1781], ["Pt", "4c", 0.1453, 0.25, 0.5647], ["Si", "4c", 0.2641, 0.25, 0.8785]], "relaxed_in": "r²SCAN", "starting_structure": "a measured one from the Crystallography Open Database", "slab": {"atoms": 24, "thickness_A": 15.1, "surface_cell": {"a": 3.91, "b": 6.63, "gamma": 90.0}}}, "ground_state": {"method": "r²SCAN", "program": "dft", "energy_above_hull_meV_per_atom": 0, "magnetic_order": "none"}, "notes_on_the_results": {"notes": ["Another cut of this face gives 2.21 J/m²."]}, "run_times": {"this_property": ["The learned potential PET-OMat, first guess at the structure, which DFT may not use (12 atoms): 13 s on 4 vCPUs (AMD EPYC).", "The learned potential PET-OMat, screening and relaxations of candidate slabs, 3 runs (at most 112 atoms): from 43 s (1 face) to 2.4 min (13 faces) on 16 vCPUs (AMD EPYC), summing to 4.0 min.", "r²SCAN relaxation in a fixed cell, 3 runs (cell with vacuum): from 25 s (24 atoms, 50 k-points, 6 steps) to 54 s (60 atoms, 20 k-points, 5 steps) on 16 vCPUs (AMD EPYC), summing to 1.9 min.", "r²SCAN relaxation in a fixed cell (24 atoms, 60 k-points, cell with vacuum, 6 steps): 2.6 min on 4 vCPUs (Intel Xeon 6975P-C).", "r²SCAN single point, 4 runs: from 17 s (12 atoms, 1,120 k-points) to 83 s (60 atoms, 48 k-points, cell with vacuum) on 16 vCPUs (AMD EPYC), summing to 2.6 min.", "r²SCAN single point, 3 runs: from 61 s (12 atoms, 1,134 k-points) to 2.4 min (12 atoms, 1,248 k-points) on 4 vCPUs (Intel Xeon 6975P-C), summing to 4.5 min.", "Together these used 2.7 vCPU-hours.", "These runs were for 4 cuts of its faces together."]}}